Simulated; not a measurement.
{"fragment": "SiH3", "formula": "SiH3", "covered_by": "I*, 8 in the cell, or 5.2 a nm²", "face": "NbSi₂(10-12)", "about": "Part of a network of reactions for the thermal atomic layer deposition of NbSi2 on itself. The slab was cut from the crystal at rev-vdW-DF2's lattice (a = 4.810, c = 6.607 Å), and is 7.6 Å thick, with its lowest 52% of atoms held and Si outermost. In rev-vdW-DF2 it had the lowest surface energy, by only 1 to 3%, of 24 endings of 6 low-index faces that aren't polar, each in its smallest cell, at chemical potentials midway between those of the film's equilibria with its two neighbouring solids. In rev-vdW-DF2's tests of this slab with Cl, CO and an adatom, a finer k-mesh than the energies' moved an energy of adsorption by up to 0.006 eV (0.5%), a wider cell (where the site was the same) by 0.01 eV (1.0%), and more held layers by 0.03 eV (2.5%), where the percentages are of those energies' mean size.", "method": "Plane-wave PAW DFT in our DFT code. rev-vdW-DF2 made the structures and vibrations, from starts that learned potentials proposed, and r²SCAN+rVV10, optB88-vdW and RPBE are single points on those structures. optB88-vdW is close kin to rev-vdW-DF2, so their agreement shows little. RPBE has no dispersion, so it binds large fragments too weakly, to the slab and to each other. A star marks what is adsorbed. Energies are electronic, with no zero-point energy unless they say so. PET-MAD ran with D3 dispersion. The slab is Nb27Si60, with its lowest 45 atoms held, in a cell of 1.53 nm² by 25 Å, with a dipole correction. Its k-mesh is 2×2 shifted for structures and 3×3 shifted for energies, which are extrapolated from a Gaussian smearing of 0.2 eV. Each energy had a search for lower electronic states. rev-vdW-DF2's also tested for a magnet, and the other methods have spin only where it found one. In a bond or a structure the slab's atoms are marked (s) and the layer's (l), and z is from the slab's highest atom under the layer alone. Atoms count as bonded within 1.22 times the sum of their covalent radii plus 0.1 Å, and hollows of different stacking aren't told apart. Wavenumbers are with the slab held still, so by the reduced mass the stretch of a bond to one of its atoms is too low, by up to about half where that atom is much the lighter. The layer is held still too, so the stretch of a heavy atom's bond to one of its light atoms can be several times too low. The layer's copies are spectators, and whatever the equation names is added to them. Every structure has that same count, which stay whole on the slab but are arranged anew, and its energy is taken against the layer alone, as its own search arranged it, which needn't be the lowest way. What is added can squeeze the spectators into the rest of a small cell, which can cost more than on a wide face at this coverage. Only a metal atom that is added, bare or in a complex, may bond to spectators, and not if one of its ligands is their like. Any other bond to one counts as another species, and so as another step. Whether such a layer would form, or last at a process's temperature, isn't tested here.", "the_layer_alone_in_rev-vdW-DF2": {"copies_by_their_bonds": {"I to 1 Nb and 1 Si": 6, "I to 1 Si": 2}}, "known_errors": ["Against 9 binding energies of H, O and small molecules on Ru, Rh and Ir, derived from measurements, the mean absolute error was 0.33 eV (29% of the mean size) in rev-vdW-DF2, 0.49 (43%) in r²SCAN+rVV10, 0.33 (29%) in optB88-vdW and 0.29 (25%) in RPBE. In rev-vdW-DF2, all of them were too strong. RPBE's error is mostly that of NH₃ and two alkanes, which it binds too weakly or not at all. In rev-vdW-DF2, 7 differences between them of over 0.2 eV (0.61 on average) were 25% off, and 100% had the right sign. So rev-vdW-DF2 missed our pass mark (0.2 eV and 25%, with differences under 50% off and 85% right in sign). Trends between faces are barely tested. No measured case had a halogen, a precursor or a large ligand, or was on Mo or a compound.", "That check is of clean faces. Among spectators only two values were checked, water's binding among O on Ru and CO's barrier to burning among O on Rh (with 0.44 of a layer, against the measured 0.5), and the mean absolute error was 0.18 eV (20% of the mean size) in rev-vdW-DF2, 0.33 (37%) in r²SCAN+rVV10, 0.18 (21%) in optB88-vdW and 0.27 (30%) in RPBE. These are too few for a pass.", "A lower arrangement may exist. A fragment that is no step's reactant has seldom had such a start.", "Of 161 random states and tops on covered faces, a search twice as long from another seed found one lower by over 0.1 eV for 29 (18%), by 1.12 eV at most, and only a higher one for 25. It found one for 1 of the 2 that had none.", "In 14 random cases with no spin in the narrower cells, VASP's r²SCAN+rVV10 gave the saddles' heights over their two ends within 0.008 eV of this program's on average (1.0% of their mean size), and 0.04 eV at worst."], "search": "The learned potential PET-MAD relaxed 118 starts, and then 64 changes to the lowest. Some were set aside, as it bonded to a spectator (14 starts); a spectator rose out of contact with the slab (3 starts). Another learned potential relaxed the lowest again. DFT relaxed 5 of the proposed structures.", "reaction": "SiH4(g) → SiH3* + 0.5 H2(g)", "its_energy_eV": {"covered": {"rev-vdW-DF2": -0.67, "r²SCAN+rVV10": -0.67, "optB88-vdW": -0.67, "RPBE": -0.12, "range": "0.55 eV, 103% of their mean size (0.00 eV without RPBE)", "signs": "agree"}, "clean": {"rev-vdW-DF2": -0.91, "r²SCAN+rVV10": -0.98, "optB88-vdW": -0.85, "RPBE": -0.4}}, "rise_from_the_clean_face_eV": {"rev-vdW-DF2": 0.24, "r²SCAN+rVV10": 0.31, "optB88-vdW": 0.18, "RPBE": 0.29, "range": "0.13 eV, 51% of their mean size (0.13 eV without RPBE)", "signs": "agree"}, "in_rev-vdW-DF2": {"bonded": "Si to 1 Nb and 1 Si; H to 1 Nb", "bonded_on_the_clean_face": "Si to 1 Nb and 1 Si; H to 1 Nb", "bonds_to_the_slab_Å": {"Si1–Si(s)": [2.31], "Si1–Nb(s)": [2.89], "H3–Nb(s)": [2.02]}, "own_bonds_Å": {"Si1–H2": 1.49, "Si1–H3": 1.6, "Si1–H4": 1.49}, "bader_charge_e": -0.14, "bader_charges_e": {"Si1": 1.75, "H2": -0.63, "H3": -0.63, "H4": -0.63}, "work_function_eV": {"the_layer_alone": 4.75, "with_it": 4.88}, "wavenumbers_cm-1": "153 163 307 373 452 549 732 873 1163 1529 2157 2182", "to_the_nearest_spectators_Å": ["H2–I(l) 2.85", "H3–I(l) 3.54", "H3–I(l) 3.76"], "structure_Å": "Si1 0.00 0.00 1.25; H2 -1.35 0.49 1.62; H3 -0.29 -1.48 0.72; H4 0.83 -0.28 2.45; Nb(s) 0.12 -1.43 -1.26; Si(s) 0.99 1.14 -0.51; I(l) -4.08 0.54 2.45; I(l) 0.49 -4.75 1.83; I(l) -3.29 -3.66 1.38"}, "doubts": ["Some of these results are doubtful; see the notes after them."], "notes_on_the_results": {"doubts": ["In rev-vdW-DF2 1 of 5 starts of SiH3* didn't stay as they were. The lowest of those became SiH2* + H*, 0.06 eV above the given state, which may be short-lived."]}, "run_times": ["a search for a fragment's layers with the learned potential PET-MAD (103 atoms): 1,825 s on 16 vCPUs (AMD EPYC).", "anneals by molecular dynamics, and relaxations with a learned potential, and not DFT (95 atoms): 102 s on one shared H100.", "relaxations with a learned potential, and not DFT, 2 runs (95 to 99 atoms): 1 s each on one shared H100.", "rev-vdW-DF2 relaxation of a slab in our DFT code, 10 runs (95 to 99 atoms): 98 to 357 s each on 16 vCPUs (AMD EPYC, Intel Xeon).", "rev-vdW-DF2 single point on a slab in our DFT code, with a search for lower electronic states, 3 runs (95 to 99 atoms): 25 to 353 s each on 16 vCPUs (AMD EPYC).", "a search for a fragment's poses with the learned potential PET-MAD (91 atoms): 97 s on 16 vCPUs (AMD EPYC).", "a search for a fragment's poses among spectators with the learned potential PET-MAD (99 atoms): 330 s on 16 vCPUs (AMD EPYC).", "r²SCAN+rVV10 single point on a slab in our DFT code, with a search for lower electronic states, 2 runs (95 to 99 atoms): 170 to 316 s each on 16 vCPUs (AMD EPYC, Intel Xeon).", "optB88-vdW single point on a slab in our DFT code, with a search for lower electronic states, 2 runs (95 to 99 atoms): 49 to 76 s each on 16 vCPUs (AMD EPYC).", "RPBE single point on a slab in our DFT code, with a search for lower electronic states, 2 runs (95 to 99 atoms): 53 to 119 s each on 16 vCPUs (AMD EPYC, Intel Xeon).", "rev-vdW-DF2 force constants of an adsorbate by finite differences in our DFT code (99 atoms): 291 s on 16 vCPUs (AMD EPYC)."]}